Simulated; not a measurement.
{"formula": "GeS2", "space_group": "I-42d", "property": "point defect", "of": {"defect": "O on S's site"}, "method": {"name": "r²SCAN supercell at one k-point, searched from several starting structures in PBEsol, corrected for its size, and set against HSE06's band edges", "program": "VASP 6.6.1, with our DFT code for the band edges and the permittivity, and pydefect 0.10.1 for the correction", "known_error": "This sort of defect wasn't checked systematically, but donors' levels deeper than 0.1 eV were 0.4 eV from measured ones on average, and anion vacancies' 0.6 eV, and localised holes were up to 0.8 eV too deep; formation energies were 0.5 eV off for Schottky and Frenkel pairs, nearly all in halides, and a like calculation of neutral oxygen vacancies was 0.8 eV off."}, "notes": ["Charges from +2 to −2 were calculated, in a supercell of 48 atoms whose images lie 11.4 Å apart. There, at one mean-value k-point, away from Γ, VASP relaxed 15 defect structures with PBEsol, and then, with r²SCAN, the best at each charge that the defect held. A relaxation stops, often at its first step in the second functional, once it is predicted to gain under 4 meV more in the first or 8 meV in the second, and that gain is counted. One that runs out of steps may have up to 50 meV left. The size correction (after Kumagai and Oba) uses a static permittivity of 7.5 to 9.0 by axis.", "O₂ is taken as no richer than at 1000 K and 1 bar, and all else is at 0 K.", "The remaining notes are on the crystal's structure and ground state.", "The measured crystal that matches it was made under high pressure, and may be only metastable at normal pressure.", "A real form can lie above another if it is made at high pressure or temperature. DFT can also misrank two forms, as r²SCAN puts rutile above anatase, and hcp Co above bcc.", "The gap in r²SCAN is typically 20 to 30% too narrow, by our tests."], "caution": "Some of these results are doubtful; see the notes after them.", "values": {"host_band_gap_eV": 3.7, "stable_charges": [1, 0], "further_charges_may_be_stable": true, "transition_levels": [{"charges": "+1/0", "above_valence_band_eV": 0.11, "below_conduction_band_eV": 3.59, "kind": "hole localised at the defect"}], "formation_energy_with_fermi_level_at_valence_band_top_eV": {"+1": 0.33, "0": 0.45}, "formation_energy_with_fermi_level_in_mid_gap_eV": 0.45, "growth_for_these_energies": {"favours_the_defect": "most", "chemical_potentials_from_elements_at_0_K_eV": {"O": -2.73, "S": -0.59}, "in_equilibrium_with": ["solid GeO₂ from the Materials Project"]}, "unpaired_electrons": {"+1": 1, "0": 0}}, "structure": {"cell": {"a": 5.676, "c": 9.018}, "sites": [["Ge", "4a", 0, 0, 0], ["S", "8d", 0.2283, 0.25, 0.125]], "relaxed_in": "r²SCAN", "starting_structure": "a measured one from the Crystallography Open Database"}, "ground_state": {"method": "r²SCAN", "program": "our DFT code", "energy_above_hull_meV_per_atom": 7, "magnetic_order": "none"}, "notes_on_the_results": {"notes": ["Aligned by the mean electrostatic potential, HSE06's valence-band top lies 0.39 eV below r²SCAN's, and its conduction-band bottom 0.32 eV above r²SCAN's, whose gap is 2.98 eV with the supercell's settings. Unless it is said below, a deep level stays put while those edges move, so its depth changes by that edge's shift.", "At the level (+1/0) the hole is localised on a pair of S that were 3.79 Å apart. Its energy is taken from the orbital that it empties, in the distorted cell with that orbital filled, since r²SCAN would spread it out, and moves with the valence-band top from r²SCAN to HSE06.", "At a charge of 0, it has 2 Ge at 1.81 Å, where S had 2 Ge at 2.23 Å, and lies 0.6 Å off the site. At a charge of −2, it has 2 Ge at 1.75 to 1.98 Å, where S had 2 Ge at 2.23 Å, and lies 0.7 Å off the site, and one Ge atom has moved 0.8 Å towards the defect's site. At a charge of +1 the defect has the localised hole. It is shared by two S, which close from 3.79 to 3.29 Å and hold 42% and 40% of its orbital.", "The following capture's numbers are only for information, and aren't settled, since the energy of one of its two charges isn't. At a charge of −2 the defect can capture a hole from the valence-band top, which frees 3.17 eV. The atoms then move, by 10.4 amu^½ Å in mass-weighted distance, and give 0.83 eV to phonons, so the emission peaks at 2.34 eV. Of that relaxation, 0.10 eV is the correction for the cell's size, mostly for the ions' polarisation beyond it. The motion and its forces are only those within the cell. By the forces that set off that motion, the phonons' mean energy is 32 meV, and so the Huang–Rhys factor is 26. That makes the band 0.38 eV wide at half its height in the cold, and 0.52 eV at 300 K. The two states' parabolas cross 1.7 eV up, which is the classical barrier to capture without light. Any error in HSE06's gap passes into these energies. This capture is at the level (−1/−2), 3.17 eV above the valence-band top and 0.53 eV below the conduction-band bottom. That isn't among the levels above, since the state at a charge of −1 misses being stable by 0.11 eV where it comes nearest. In that state, with one unpaired electron and 55% of the atoms' spin on one Ge and one S, it has 2 Ge at 1.78 to 1.85 Å, where S had 2 Ge at 2.23 Å, and lies 0.6 Å off the site.", "At a charge of −2, but for the move of the conduction-band bottom to HSE06's, electrons are bound hardly more deeply than in the perfect crystal, if at all, and may lie on the host. So that charge isn't counted. Whether a charge more negative than 0 is stable isn't known, since that turns on an energy that this method can't give.", "These numbers aren't settled, and are only for information. With the Fermi level at the valence-band top, the formation energy came out at 3.84 eV at a charge of −1 and 7.01 eV at −2. Counted from the valence-band top, the runs put the level (0/−2) at 3.28 eV.", "With the Fermi level at the valence-band top, the formation energy is 1.46 eV at a charge of +2. By these runs that charge is never stable, and in a larger cell the defect may not keep it.", "The level (+1/0) lies so near the valence-band top that the charge +1 may not be stable. An electron that might trap itself beside it wasn't sought. Only the nearest neighbours are listed, so longer bonds may be left out. HSE06 often makes so wide a gap too narrow, by a few tenths of an eV or, in the widest, by over 2 eV, so levels may lie further from one edge or both than is given, and one just inside the true gap may be missed. The edges' error also passes into the formation energies of charged states, and of those with a shallow or localised carrier.", "The remaining notes are on the crystal's structure and ground state.", "Its volume ends 6% larger than in the measured structure from which it began, which is beyond the usual error.", "The crystal lies 7 meV per atom above another structure of this formula, a measured one (COD 2106673) in space group P2_1/c, whose strongest bonds, judged by their lengths, form layers."]}, "run_times": {"this_property": ["Our DFT code, r²SCAN single point (6 atoms, 75 k-points): 5 s on 4 vCPUs (AMD EPYC).", "Our DFT code, HSE06 single point with band energies (6 atoms, 75 k-points, bands at 7 k-points): 40 s on 16 vCPUs (AMD EPYC).", "Our DFT code, r²SCAN single point with band energies (6 atoms, 5×5×5 k-mesh, bands at 4 k-points): 6 s on 4 vCPUs (AMD EPYC).", "Our DFT code, r²SCAN DFPT Γ-point phonons, permittivity and Born charges with their ground state (6 atoms, 75 k-points, further k-points of its own for the field's response): 14 s on 16 vCPUs (AMD EPYC).", "pydefect, finite-size charge corrections, 25 runs: 1 to 4 s each on 4 vCPUs (AMD EPYC), summing to 44 s.", "Its runs, timed or not, include those on the perfect crystal, and any on an element, but not those behind its hull of competing phases."]}}